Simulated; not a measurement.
{"formula": "PbO2", "space_group": "P4_2/mnm", "property": "a calculation that gave no result", "of": {"calculation": "the Boltzmann equation for a metal", "settings": {"spin-orbit": false, "functional": "r2SCAN"}}, "method": {"name": "An attempt at harmonic phonons and their coupling to the electrons by linear response in r²SCAN, without spin–orbit coupling, and then at the Boltzmann equation", "program": "dft"}, "caution": "The crystal's structure or ground state is in some doubt; see the notes after the results.", "structure": {"cell": {"a": 4.985, "c": 3.405}, "sites": [["Pb", "2a", 0, 0, 0], ["O", "4f", 0.3073, 0.3073, 0]], "relaxed_in": "r²SCAN", "starting_structure": "a measured one from the Crystallography Open Database"}, "ground_state": {"method": "r²SCAN", "program": "dft", "energy_above_hull_meV_per_atom": 0, "magnetic_order": "none"}, "notes_on_the_results": {"notes": ["No value is given. The calculation couldn't be completed. There were 2 runs, in which the phonons' mesh, the k-points and the Fermi surface's mesh stood for supercells of the following widths. At 12, 36 and 97 Å, the run couldn't be completed. At 14, 41 and 109 Å, the same happened.", "The remaining notes are on the crystal's structure and ground state.", "The ground state's bands, in r²SCAN, touch or overlap only slightly, and that functional can close a real gap."]}, "run_times": {"this_calculation": ["r²SCAN single point, 3 runs (6 atoms): from 5 s (175 k-points) to 10 s (980 k-points) on 4 vCPUs (AMD EPYC), summing to 22 s.", "r²SCAN relaxation (6 atoms, 192 k-points, 2 steps): 7 s on 4 vCPUs (AMD EPYC).", "r²SCAN DFPT electron–phonon coupling with its ground state, Boltzmann resistivity and Eliashberg equations, stopped by an error (6 atoms, 432 k-points, 16-point q-mesh): 20 min on 16 vCPUs (AMD EPYC).", "r²SCAN DFPT electron–phonon coupling with its ground state, Boltzmann resistivity and Eliashberg equations, stopped by an error (6 atoms, 972 k-points, 36-point q-mesh): 40 min on 60 vCPUs (Intel Xeon).", "Together these used 46 vCPU-hours."]}}